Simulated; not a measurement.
{"formula": "CsV2Cl6", "space_group": "C2/m", "property": "magnetic ground state among collinear orders", "method": {"name": "r²SCAN+U+rVV10 (U = 1 eV on V)", "program": "dft", "known_error": "On oxides and halides with a U in our tests, it told rightly whether a magnet has a net moment or is an antiferromagnet in 158 of 184, missed measured ordered moments by 0.3 μB on average, and gave an order to 10 of 11 that really have none. Its competing phases and elements may have used any of our builds. Put on one zero, their energies agreed within 0.13 meV per atom in nine of ten, but about one magnetic run in fifty ended in another state."}, "notes": ["The moments are spins alone, and a site's is that within a sphere whose radius is about 0.4 of its atom's shortest bond.", "The polarisation is averaged over about 0.1 eV.", "With a U, an order of the d orbitals can distort a crystal far more than it really does."], "caution": "Some of these results are doubtful; see the notes after them.", "values": {"magnetic_order": "ferromagnetic", "kind_of_order_is_decided_in_this_method": false, "net_moment_μB_per_formula_unit": 5.0, "magnetisation_T": 0.22, "site_moments_μB": {"V": 2.15}, "spin_polarisation_at_fermi_level_percent": 100, "whole_band_gap_of_the_insulating_spin_eV": 5.25, "list_of_orders": [{"order": "parallel spins", "energy_meV_per_magnetic_atom": 0}, {"order": "spins opposed in none of the V–V pairs at 3.63 Å, none at 7.29 Å and all at 7.81 Å", "energy_meV_per_magnetic_atom": 0.0}, {"order": "spins opposed in 1/3 of the V–V pairs at 3.63 Å, none at 7.29 Å and none at 7.81 Å", "energy_meV_per_magnetic_atom": 10.1}, {"order": "spins opposed in 1/3 of the V–V pairs at 3.63 Å, all at 7.29 Å and all at 7.81 Å", "energy_meV_per_magnetic_atom": 11.2}, {"order": "spins opposed in all of the V–V pairs at 3.63 Å, all at 7.29 Å and all at 7.81 Å", "energy_meV_per_magnetic_atom": 58}]}, "structure": {"cell": {"a": 6.28, "b": 10.922, "c": 7.808, "beta": 90.19}, "sites": [["Cs", "2a", 0, 0, 0], ["V", "4h", 0, 0.3335, 0.5], ["Cl", "4i", 0.3722, 0, 0.3203], ["Cl", "8j", 0.1814, 0.1818, 0.6762]], "relaxed_in": "r²SCAN+U+rVV10 (U = 1 eV on V)", "starting_structure": "a calculated one from the Alexandria database"}, "ground_state": {"method": "r²SCAN+U+rVV10", "program": "dft", "energy_above_hull_meV_per_atom": 44}, "notes_on_the_results": {"notes": ["By their coarse meshes of k-points, the list's energies can be several meV off.", "The crystal's structure is within 0.1 Å of space group P-31m.", "The crystal's relaxation began in space group P-31m with 9 atoms in the primitive cell, and didn't keep that symmetry.", "The magnetic order is undecided, since the lowest states are too close to rank with confidence. One of them has opposed spins and no net moment, and the values are for another.", "This is the lowest state found from 14 collinear starts. The list's distances and energies, per V, are from rougher runs with fewer k-points, on the structure relaxed from parallel spins. With the full k-points, and relaxed only where that promised a gain, the best other state lies within 0.1 meV per V of it. The list leaves out further states, from +11.3 up.", "The electrons with a U may settle in several states, and this is the lowest that a search found in this cell. The orbitals with a U have less symmetry than the starting structure, and the atoms were free to follow. A run that starts from free atoms' orbitals, with high parallel spins, ends instead in another metallic state. That lies 13 meV per atom above the lowest state that a search of the orbitals finds, with both on a starting guess that a learned potential had relaxed and DFT hadn't.", "It is a half-metal, with its gap in the minority spin.", "The crystal comes out as a metal with its U, which suits insulators: a U favours moments, and an order of charges or orbitals that would open a gap can be missed."]}}